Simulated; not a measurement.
{"formula": "Pb2VO2(SeO3)2Cl", "space_group": "P2_1", "property": "relaxed structure and ground state", "method": {"name": "PBE", "program": "VASP 6.6.1", "in_general": "The crystal is relaxed with density functional theory in VASP, a plane-wave PAW code, using PBE, a GGA functional, with spin. DFT starts from a learned potential's guess (PET-MAD or PET-OMat) where that lies near the starting structure, and from the starting structure too where the guess goes far. A few collinear magnetic orders are tried wherever a moment survives, and the relaxation keeps the starting symmetry unless such an order lowers it. All this is at 0 K, for perfectly ordered crystals, without zero-point energy, spin–orbit coupling, a Hubbard U or long-range dispersion forces. VASP gives the energies, forces and stresses, and our own optimiser moves the atoms and the cell, with the stress corrected for the finite cutoff.", "caveats": ["Spin–orbit coupling, which is left out, may narrow this gap. In our tests on 186 insulators with lead, pooled over methods from PBE and r²SCAN to hybrids and G₀W₀, it took 0.3 eV off the gap in the median, and up to 1.4."]}, "values": {"volume_Å3_per_atom": 16.79, "density_g_per_cm3": 5.56, "formation_energy_eV_per_atom": -1.336, "band_gap_eV": 1.61, "least_direct_gap_eV": 1.66, "magnetic_order": "none"}, "structure": {"cell": {"a": 8.604, "b": 5.372, "c": 11.009, "beta": 112.46}, "sites": [["Pb", "2a", 0.1757, 0, 0.1907], ["Pb", "2a", 0.3033, 0.4586, 0.4996], ["V", "2a", 0.3526, 0.4804, 0.9423], ["Se", "2a", 0.1297, 0.9627, 0.8085], ["Se", "2a", 0.4883, 0.4495, 0.2717], ["Cl", "2a", 0.1368, 0.942, 0.4486], ["O", "2a", 0.0816, 0.4082, 0.2561], ["O", "2a", 0.1341, 0.2355, 0.8924], ["O", "2a", 0.1869, 0.7374, 0.9384], ["O", "2a", 0.3264, 0.3792, 0.1258], ["O", "2a", 0.3321, 0.5191, 0.79], ["O", "2a", 0.4192, 0.7057, 0.3324], ["O", "2a", 0.4397, 0.225, 0.3679], ["O", "2a", 0.4752, 0.16, 0.9683]], "relaxed_in": "PBE", "starting_structure": "a measured one from the Crystallography Open Database", "before_relaxation": {"space_group": "P2_1", "cell": {"a": 8.333, "b": 5.317, "c": 10.71, "beta": 111.7}, "sites": [["Pb", "2a", 0.1767, 0, 0.1829], ["Pb", "2a", 0.2927, 0.458, 0.5025], ["V", "2a", 0.3467, 0.4774, 0.9432], ["Se", "2a", 0.125, 0.9668, 0.808], ["Se", "2a", 0.4919, 0.4532, 0.2748], ["Cl", "2a", 0.1195, 0.9442, 0.4466], ["O", "2a", 0.0885, 0.4186, 0.2591], ["O", "2a", 0.1312, 0.2324, 0.8981], ["O", "2a", 0.174, 0.7419, 0.9349], ["O", "2a", 0.3269, 0.3834, 0.1282], ["O", "2a", 0.3293, 0.5123, 0.7878], ["O", "2a", 0.424, 0.7131, 0.3324], ["O", "2a", 0.4433, 0.233, 0.3738], ["O", "2a", 0.4784, 0.1561, 0.9692]]}}, "measured": ["Measured at an unlisted temperature: a = 8.333 Å, b = 5.317 Å, c = 10.710 Å and β = 111.70° (Cao et al., Inorganic Chemistry, 2014; COD 4340646). The relaxed volume is 6.7% larger. In the measured cell, the relaxed fractional coordinates put every atom within 0.14 Å of its measured place."], "notes_on_the_results": {"notes": ["Relaxed Pb₂VO₂(SeO₃)₂Cl: space group P2_1, 28 atoms in the primitive cell, 16.79 Å³ per atom, 5.56 g/cm³", "Neighbours: Pb1 has 5 O at 2.54 to 2.85 Å and 1 Cl at 3.00 Å [2 more O at 3.15 to 3.16 Å]. Pb2 has 5 O at 2.52 to 2.76 Å and 2 Cl at 2.92 and 3.07 Å [1 more O at 3.13 Å]. V has 6 O (2 at 1.63 to 1.73 and 4 at 1.97 to 2.19 Å, the nearest two 104° apart) [VO₆ octahedron, uneven bonds, angles 73 to 104°]. Se1 and Se2 have 3 O at 1.71 to 1.79 Å [SeO₃ trigonal pyramid]. Cl has 3 Pb (1 at 2.92, 1 at 3.00 and 1 at 3.07 Å). O1 has 1 Se at 1.71 Å and 2 Pb at 2.54 and 2.64 Å. O2 and O4 have 1 Se at 1.72 Å, 1 V at 2.19 Å (Se–O–V 118 to 119°) and 1 Pb at 2.66 to 2.85 Å. O3 has 1 Se at 1.79 Å and 1 V at 1.97 Å (Se–O–V 118°). O5 has 1 V at 1.63 Å. O6 and O7 have 1 Se at 1.73 to 1.76 Å and 3 Pb at 2.52 to 2.76 Å. O8 has 2 V at 1.73 and 1.98 Å (149° apart). The shortest V–V distance is 3.58 Å and Pb–Pb 4.00 Å.", "DFT ends in this structure both from the starting structure and from a learned potential's guess.", "Formation energy: −1.336 eV per atom, from fcc Pb (space group Fm-3m), bcc V (space group Im-3m), trigonal Se (space group P3_121), Cl₂ molecules and O₂ molecules.", "Magnetism: no moments survive from a start with parallel spins.", "Band gap (PBE): 1.61 eV, indirect, from a point near k = (0, 0.33, 0.5) to Γ. The least direct gap is 1.66 eV, at the zone-boundary point k = (0, 0, 0.5). Spin–orbit coupling, which is left out, may narrow this gap. In our tests on 186 insulators with lead, pooled over methods from PBE and r²SCAN to hybrids and G₀W₀, it took 0.3 eV off the gap in the median, and up to 1.4. Here k is in the reciprocal axes of the conventional cell."]}, "run_times": {"this_calculation": ["The learned potential PET-OMat, first guess at the structure, which DFT may not use (28 atoms): 10 s on 4 vCPUs (Intel Xeon).", "VASP, PBE single point, 2 runs (28 atoms, 12 k-points, spin-polarised, light settings): 88 s to 2.3 min each on 32 vCPUs.", "The learned potential PET-OMat, finite-difference Hessian to precondition DFT's relaxation, 3 runs (28 atoms): 14 to 16 s each on 4 vCPUs (AMD EPYC), summing to 44 s.", "VASP, PBE relaxation, 3 runs (28 atoms): from 6.5 min (12 k-points, 7 steps) to 12 min (50 k-points, 3 steps) on 32 vCPUs, summing to 25 min.", "VASP, PBE single point with band energies (28 atoms, 24 k-points, bands at 78 k-points): 8.3 min on 32 vCPUs (AMD EPYC).", "Together these used 20 vCPU-hours."]}}